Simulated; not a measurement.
{"material": "amorphous SiO₂/largely crystalline HfO₂ with an oxide layer of 50% Be and 50% P", "family": "dipole layers between amorphous silica and largely crystalline hafnia", "design": {"dopant": "Be", "codopant": "P", "share": 50}, "added_cations_1e14_per_cm2": {"Be": 3.63, "P": 3.63}, "method": "Learned potentials made this structure. NEP89 quenched the two films, and PET-MAD relaxed them, and then, with every mass set to 25 u, melted the middle of the stack at 5000 K, held it at 3200 K for 4.5 ps, cooled it to 1400 K in 9 ps and then to 100 K, and relaxed it. r²SCAN at 500 eV (PAW, Γ point, dipole correction) then relaxed it for up to 12 steps, towards 0.12 eV/Å. Atoms tagged 0 stayed where the potentials put them, and those tagged 2 moved as one body. The undoped stacks' and crystalline oxides' values were calculated beforehand in the DFT code, with the same PAW files. A threshold shift is the vacuum step of a blank, which is the same stack with a layer of HfO₂, less this stack's. In trials with P alone, no chain of bonds joined the silica to the hafnia in 3 of 16 cells. The shift of such a cell is that of two separate faces with the oxide between them, and not of a bonded gate stack.", "check_against_measurements": "This method missed its check: for six elements, differences between mean shifts were 0.32 V off, where 0.25 was allowed and predicting no change gives 0.44. That supports a large change's direction, and not its size. The other quantities are unchecked. No measured shift was compared for Be. No measured shift was compared for P.", "limits": "There is no silicon channel, gate metal or fixed charge, and the layer was put at the interface by hand. The potentials have no explicit long-range electrostatics. PET-MAD's energies favour large dipoles more than r²SCAN's do, so it probably exaggerates differences between layers. The slab's free faces can set its gap. The melt's height is fixed by an assumed volume for each oxide, which the added thickness mostly repeats.", "note": "This is one small glass. Its step scatters from glass to glass by 0.6 to 1.2 V, depending on the layer, so only the mean of many is a prediction. A state's shares are as the DFT code divides it among the atoms, and another division would give other shares.", "zero_of_the_shifts": "The blank only adds HfO₂ to HfO₂, which should shift nothing, yet its vacuum step lies 0.26 ± 0.05 V from that of the stack with no layer, for an unknown cause. So the zero of these shifts is unsure by about that much, and those from the blank were mostly more negative than the measured ones. This layer's mean shift is negative from the blank and positive from the stack with no layer, so the calculation doesn't show which way it moves a threshold.", "threshold_shift_of_all_cells_V": {"mean": -0.254, "standard_error": 0.106, "cells": 126, "mean_from_the_stack_with_no_layer": 0.026}, "r2SCAN": {"vacuum_step_hafnia_less_silica_eV": 0.684, "slab_gap_eV": 3.428, "highest_filled_state_shares": {"O": 0.95, "Si": 0.0, "Hf": 0.05, "P": 0.0, "Be": 0.0}, "lowest_empty_state_shares": {"O": 0.51, "Si": 0.1, "Hf": 0.38, "P": 0.0, "Be": 0.0}, "threshold_shift_V": -2.072, "largest_force_left_eV_per_angstrom": 0.109, "dopants": {"Be": {"effective_coordination_number": 2.88, "oxygen_bond_angstrom": 1.541, "share_of_its_oxygens_on_Si": 0.25, "share_of_its_oxygens_on_Hf": 0.42}, "P": {"effective_coordination_number": 3.95, "oxygen_bond_angstrom": 1.544, "share_of_its_oxygens_on_Si": 0.0, "share_of_its_oxygens_on_Hf": 0.73}}, "Si_O_Si_bridges": 44, "oxygens_on_one_Si": 8, "O_O_bonds": 0}, "structure_from_the_learned_potentials": {"cell_angstrom": [10.5, 10.5, 29.0], "elements": "O O O Si O O Si Si O O O O O O Si O O Si Si O O O Si O O Si Si Si Si O O O Si Si O O O O O O O O O Si O Si O O O O O O Si Si Si O Si O Si O Si O O Si O Si Si O O O O O O O Hf O O O Hf O O O Hf O O O O Hf Hf Hf O Hf Hf Hf O Hf Hf O Hf O Hf Hf O O O Hf Hf O O O O O Hf O O O Hf O O O Hf Hf O Hf O Hf Hf O O O O O O O O O Hf O O O O O O O O P O O O Be Be O O O O O O Be O O P O O P P Be", "tags": "0010101110110011100001100000111101010111100011001100110001111111000011002121222112111212221121211121112122122111121222122221211111122211222212121111111111111111111111", "positions_angstrom": [[1.993, 1.491, 8.899], [4.124, 2.274, 7.502], [9.811, 8.62, 12.581], [9.264, 4.665, 5.978], [6.835, 9.091, 11.991], [5.684, 2.677, 5.471], [4.968, 9.463, 9.454], [4.025, 3.31, 14.609], [8.114, 0.881, 10.275], [8.797, 4.752, 7.532], [5.463, 0.575, 17.371], [0.82, 5.697, 9.681], [2.145, 7.383, 7.962], [10.11, 0.345, 8.654], [5.382, 3.97, 10.05], [0.508, 6.545, 12.173], [0.177, 4.082, 11.889], [0.971, 0.713, 7.892], [4.201, 2.12, 5.896], [4.209, 0.537, 5.534], [8.827, 8.846, 5.987], [3.811, 1.89, 13.863], [8.703, 10.318, 9.217], [0.707, 1.694, 6.609], [6.186, 9.282, 5.967], [2.077, 8.446, 6.729], [9.853, 7.606, 6.297], [4.667, 9.713, 6.355], [5.829, 10.375, 12.019], [6.128, 8.299, 9.535], [6.453, 4.569, 8.955], [5.152, 5.097, 11.185], [0.854, 7.152, 8.927], [7.82, 1.645, 13.495], [7.365, 2.613, 7.601], [6.391, 1.045, 12.96], [4.688, 10.034, 7.943], [4.379, 9.855, 12.708], [2.588, 5.141, 11.513], [0.759, 8.23, 10.158], [5.452, 0.174, 10.463], [10.065, 7.369, 7.924], [2.804, 2.816, 5.323], [7.881, 3.848, 8.519], [8.651, 8.915, 10.011], [7.85, 2.388, 10.737], [1.689, 9.894, 7.334], [1.978, 3.761, 7.6], [5.433, 3.326, 15.414], [6.27, 2.746, 10.688], [3.549, 8.567, 6.054], [7.71, 10.076, 7.991], [3.529, 8.573, 11.938], [1.011, 5.286, 11.262], [2.926, 2.761, 8.469], [8.186, 3.61, 5.305], [1.425, 3.113, 6.215], [3.736, 8.807, 10.331], [7.327, 8.221, 10.632], [8.42, 2.562, 12.229], [3.978, 5.486, 12.232], [8.824, 0.482, 13.788], [3.869, 3.476, 9.611], [0.61, 8.13, 11.788], [9.304, 6.249, 5.561], [7.235, 2.443, 5.979], [7.643, 9.903, 6.38], [7.726, 0.898, 5.688], [8.706, 3.389, 9.804], [4.112, 4.618, 13.583], [0.268, 4.088, 5.644], [0.856, 7.983, 5.746], [8.316, 4.843, 23.643], [0.269, 10.072, 18.812], [1.772, 3.09, 23.267], [9.019, 8.297, 16.954], [8.313, 1.344, 23.639], [0.3, 10.091, 21.882], [9.686, 8.34, 22.168], [4.386, 0.61, 19.756], [7.836, 1.204, 18.513], [0.298, 3.092, 21.88], [5.195, 9.377, 18.684], [1.546, 8.153, 19.843], [7.213, 6.66, 18.581], [3.023, 10.098, 21.684], [4.108, 8.392, 20.085], [1.772, 10.091, 23.269], [1.772, 6.59, 23.263], [7.023, 6.59, 23.271], [8.077, 3.744, 17.211], [8.519, 3.145, 19.077], [4.438, 8.343, 22.165], [2.264, 10.049, 19.767], [3.066, 8.343, 23.635], [8.868, 10.28, 19.559], [0.344, 8.141, 18.088], [7.052, 9.147, 19.465], [7.019, 3.09, 23.268], [0.869, 10.426, 14.482], [9.705, 3.997, 13.644], [8.389, 7.393, 13.233], [0.623, 1.342, 23.695], [7.728, 6.882, 11.404], [3.066, 4.84, 23.633], [9.686, 1.341, 22.168], [0.969, 3.209, 16.097], [5.875, 8.345, 23.695], [5.548, 3.09, 21.877], [3.211, 9.83, 18.027], [2.09, 1.591, 19.299], [0.204, 3.151, 17.932], [3.668, 1.378, 17.934], [3.025, 6.592, 21.679], [6.49, 8.482, 16.982], [5.551, 6.593, 21.881], [4.434, 1.34, 22.168], [0.625, 4.844, 23.693], [9.319, 8.188, 19.77], [8.274, 10.091, 21.684], [7.021, 10.091, 23.267], [9.684, 4.841, 22.168], [8.316, 8.341, 23.641], [1.039, 3.294, 19.791], [0.625, 8.338, 23.694], [2.884, 6.652, 19.386], [7.049, 4.359, 15.731], [6.62, 3.721, 19.517], [4.762, 7.28, 17.944], [5.638, 5.048, 17.628], [4.621, 5.184, 19.918], [8.273, 6.591, 21.685], [0.301, 6.59, 21.874], [5.874, 4.841, 23.692], [9.692, 1.587, 20.12], [9.754, 4.426, 20.019], [4.437, 4.841, 22.163], [5.872, 1.34, 23.694], [3.019, 3.087, 21.68], [3.065, 1.343, 23.643], [2.06, 4.876, 19.721], [8.27, 3.095, 21.683], [1.66, 6.711, 17.826], [5.552, 10.092, 21.875], [4.39, 3.166, 18.458], [5.327, 4.248, 18.946], [1.931, 1.108, 16.476], [3.207, 9.986, 15.081], [2.875, 3.547, 15.734], [3.736, 0.402, 13.976], [6.981, 0.764, 17.321], [4.078, 7.129, 12.44], [7.819, 10.429, 16.306], [7.739, 8.451, 14.78], [8.343, 5.535, 13.97], [0.03, 2.322, 14.534], [0.22, 4.747, 15.116], [7.827, 7.742, 19.526], [1.241, 9.094, 16.48], [7.904, 2.922, 14.5], [1.802, 10.244, 15.672], [1.994, 8.789, 12.34], [6.589, 6.334, 16.038], [6.137, 6.702, 17.481], [7.817, 8.912, 16.242], [10.206, 0.833, 14.252]]}, "structure_after_r2SCAN": {"cell_angstrom": [10.5, 10.5, 29.0], "elements": "O O O Si O O Si Si O O O O O O Si O O Si Si O O O Si O O Si Si Si Si O O O Si Si O O O O O O O O O Si O Si O O O O O O Si Si Si O Si O Si O Si O O Si O Si Si O O O O O O O Hf O O O Hf O O O Hf O O O O Hf Hf Hf O Hf Hf Hf O Hf Hf O Hf O Hf Hf O O O Hf Hf O O O O O Hf O O O Hf O O O Hf Hf O Hf O Hf Hf O O O O O O O O O Hf O O O O O O O O P O O O Be Be O O O O O O Be O O P O O P P Be", "tags": "0010101110110011100001100000111101010111100011001100110001111111000011002121222112111212221121211121112122122111121222122221211111122211222212121111111111111111111111", "positions_angstrom": [[1.993, 1.491, 8.899], [4.124, 2.274, 7.502], [9.9, 8.717, 12.494], [9.264, 4.665, 5.978], [6.848, 9.126, 11.93], [5.684, 2.677, 5.471], [5.004, 9.451, 9.448], [4.118, 3.292, 14.558], [8.133, 0.868, 10.284], [8.797, 4.752, 7.532], [5.632, 0.759, 17.12], [0.76, 5.692, 9.649], [2.145, 7.383, 7.962], [10.11, 0.345, 8.654], [5.38, 3.944, 10.069], [0.301, 6.531, 12.118], [0.328, 3.997, 11.821], [0.971, 0.713, 7.892], [4.201, 2.12, 5.896], [4.209, 0.537, 5.534], [8.827, 8.846, 5.987], [3.854, 1.911, 13.761], [8.708, 10.308, 9.222], [0.707, 1.694, 6.609], [6.186, 9.282, 5.967], [2.077, 8.446, 6.729], [9.853, 7.606, 6.297], [4.667, 9.713, 6.355], [5.867, 10.405, 11.974], [6.172, 8.292, 9.514], [6.454, 4.572, 8.978], [5.136, 4.992, 11.271], [0.854, 7.152, 8.927], [7.904, 1.618, 13.459], [7.365, 2.613, 7.601], [6.442, 1.048, 12.938], [4.688, 10.034, 7.943], [4.418, 9.873, 12.648], [2.574, 5.458, 11.444], [0.826, 8.23, 10.141], [5.461, 0.193, 10.417], [10.065, 7.369, 7.924], [2.804, 2.816, 5.323], [7.881, 3.848, 8.519], [8.682, 8.894, 9.986], [7.86, 2.381, 10.724], [1.689, 9.894, 7.334], [1.978, 3.761, 7.6], [5.614, 3.437, 15.102], [6.274, 2.702, 10.637], [3.549, 8.567, 6.054], [7.71, 10.076, 7.991], [3.638, 8.527, 11.942], [0.994, 5.305, 11.226], [2.926, 2.761, 8.469], [8.186, 3.61, 5.305], [1.425, 3.113, 6.215], [3.79, 8.769, 10.327], [7.356, 8.228, 10.64], [8.395, 2.64, 12.203], [3.963, 5.519, 12.261], [8.967, 0.47, 13.464], [3.858, 3.481, 9.611], [0.668, 8.127, 11.76], [9.304, 6.249, 5.561], [7.235, 2.443, 5.979], [7.643, 9.903, 6.38], [7.726, 0.898, 5.688], [8.722, 3.369, 9.777], [3.851, 4.623, 13.592], [0.268, 4.088, 5.644], [0.856, 7.983, 5.746], [8.493, 4.966, 23.416], [0.462, 10.182, 18.6], [1.949, 3.213, 23.04], [9.104, 8.657, 16.884], [8.49, 1.466, 23.411], [0.477, 10.214, 21.654], [9.864, 8.463, 21.941], [4.542, 0.712, 19.498], [8.104, 1.337, 18.132], [0.475, 3.215, 21.652], [5.343, 9.522, 18.422], [1.751, 8.288, 19.626], [7.332, 6.836, 18.282], [3.2, 10.221, 21.456], [4.31, 8.516, 19.837], [1.949, 10.214, 23.042], [1.95, 6.712, 23.036], [7.2, 6.713, 23.044], [8.329, 4.007, 16.997], [8.772, 3.277, 18.827], [4.615, 8.466, 21.938], [2.458, 10.198, 19.53], [3.244, 8.466, 23.408], [9.054, 10.429, 19.28], [0.488, 8.207, 17.977], [7.226, 9.338, 19.156], [7.196, 3.213, 23.04], [0.967, 10.313, 14.27], [9.886, 3.856, 13.605], [8.686, 7.267, 13.152], [0.8, 1.464, 23.468], [7.772, 6.887, 11.417], [3.244, 4.963, 23.406], [9.863, 1.464, 21.94], [1.148, 3.067, 16.012], [6.052, 8.467, 23.468], [5.725, 3.212, 21.65], [3.376, 9.992, 17.763], [2.276, 1.739, 19.014], [0.322, 3.208, 17.77], [3.843, 1.548, 17.649], [3.202, 6.715, 21.452], [6.576, 8.634, 16.667], [5.728, 6.715, 21.654], [4.611, 1.463, 21.94], [0.802, 4.966, 23.466], [9.461, 8.306, 19.551], [8.451, 10.214, 21.457], [7.198, 10.214, 23.04], [9.861, 4.964, 21.941], [8.494, 8.464, 23.414], [1.259, 3.408, 19.636], [0.802, 8.461, 23.467], [3.083, 6.763, 19.174], [7.222, 4.477, 15.539], [6.899, 3.921, 19.296], [4.864, 7.379, 17.657], [5.802, 5.141, 17.389], [4.845, 5.324, 19.689], [8.45, 6.714, 21.458], [0.478, 6.713, 21.646], [6.051, 4.964, 23.465], [9.869, 1.702, 19.894], [9.98, 4.55, 19.796], [4.614, 4.964, 21.936], [6.049, 1.463, 23.467], [3.196, 3.209, 21.453], [3.242, 1.465, 23.416], [2.294, 4.96, 19.495], [8.447, 3.217, 21.456], [1.792, 6.772, 17.674], [5.73, 10.215, 21.648], [4.682, 3.226, 18.344], [5.57, 4.37, 18.752], [1.91, 1.06, 16.268], [3.302, 9.983, 14.952], [3.16, 3.292, 15.908], [3.813, 0.422, 13.883], [7.148, 0.927, 17.005], [4.275, 7.132, 12.468], [7.817, 10.584, 15.859], [8.04, 8.404, 14.618], [8.532, 5.408, 13.955], [0.143, 2.194, 14.468], [0.583, 4.617, 14.898], [7.97, 7.934, 19.193], [1.358, 9.032, 16.301], [8.074, 2.807, 14.539], [1.875, 10.19, 15.493], [2.095, 8.592, 12.349], [6.646, 6.444, 15.752], [6.236, 6.811, 17.205], [7.927, 9.073, 16.007], [10.313, 0.741, 14.055]]}, "run_times": ["melt and quench of 2 cells with the learned potential PET-MAD, 64 runs (166 atoms): 2,256 to 5,092 s each on 4 vCPUs (AMD EPYC, Intel Xeon).", "r²SCAN relaxation, 126 runs (166 atoms): 120 to 810 s each on 16 vCPUs (AMD EPYC, Intel Xeon).", "HSE06 single point, 4 runs (166 atoms): 592 to 668 s each on 16 vCPUs (AMD EPYC, Intel Xeon)."]}